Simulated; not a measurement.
{"formula": "C10H13ClN2O4", "space_group": "P2_1", "property": "spin–orbit splittings at the band edges", "method": {"name": "r²SCAN with spin–orbit coupling", "program": "dft", "known_error": "In our tests on 11 semiconductors with no atom heavier than tellurium, r²SCAN's split-off energies were typically 5% under the measured ones (in Carrier and Wei, arXiv:cond-mat/0403409), while its gaps are usually too narrow, and its spin splittings have had only one test against measurement (Sakano et al., arXiv:1205.3005)."}, "notes": ["The bands, and so the gap, were made self-consistent with spin–orbit coupling, with no atom moved.", "The remaining notes are on the crystal's structure and ground state.", "In a crystal of molecules, the gap in r²SCAN+rVV10 was typically 35 to 45% narrower than by G₀W₀ in our tests."], "values": {"r²SCAN_gap_without_the_coupling_eV": 2.65, "r²SCAN_gap_with_the_coupling_eV": 2.64, "valence_top_at": "Γ", "conduction_bottom_at": "Γ", "valence_spin_splitting_meV": 0, "valence_spin_splitting_coefficient_α_eV_Å": "under 0.05", "conduction_spin_splitting_meV": 0, "conduction_spin_splitting_coefficient_α_eV_Å": "under 0.05"}, "structure": {"cell": {"a": 4.719, "b": 8.148, "c": 15.039, "beta": 97.14}, "sites": [["C", "2a", 0.0117, 0, 0.2859], ["C", "2a", 0.0082, 0.5933, 0.5627], ["C", "2a", 0.0663, 0.5951, 0.875], ["C", "2a", 0.1051, 0.1047, 0.357], ["C", "2a", 0.103, 0.7748, 0.8531], ["C", "2a", 0.1366, 0.0113, 0.1993], ["C", "2a", 0.1997, 0.3837, 0.7041], ["C", "2a", 0.2179, 0.4766, 0.5547], ["C", "2a", 0.3172, 0.3711, 0.6245], ["C", "2a", 0.3411, 0.9594, 0.7684], ["H", "2a", 0.0613, 0.1716, 0.4938], ["H", "2a", 0.147, 0.9701, 0.0308], ["H", "2a", 0.1086, 0.6038, 0.0129], ["H", "2a", 0.1798, 0.8881, 0.1754], ["H", "2a", 0.1409, 1.0007, 0.7311], ["H", "2a", 0.2087, 0.1709, 0.0321], ["H", "2a", 0.2706, 0.1943, 0.3497], ["H", "2a", 0.2731, 0.3035, 0.7599], ["H", "2a", 0.2716, 0.5318, 0.8834], ["H", "2a", 0.3385, 0.0784, 0.2087], ["H", "2a", 0.4051, 0.0396, 0.8253], ["H", "2a", 0.4811, 0.2816, 0.6157], ["H", "2a", 0.5071, 0.9516, 0.7246], ["O", "2a", 0.047, 0.3831, 0.1235], ["O", "2a", 0.2327, 0.5505, 0.4072], ["O", "2a", 0.3057, 0.7938, 0.8004], ["O", "2a", 0.4698, 0.8653, 0.5352], ["N", "2a", 0.0528, 0.0831, 0.0388], ["N", "2a", 0.335, 0.4635, 0.4701], ["Cl", "2a", 0.4807, 0.7764, 0.0479]], "relaxed_in": "r²SCAN+rVV10", "starting_structure": "a measured one from the Crystallography Open Database"}, "ground_state": {"method": "r²SCAN+rVV10", "program": "dft", "energy_above_hull_meV_per_atom": 299, "magnetic_order": "none"}, "notes_on_the_results": {"notes": ["Without the coupling, neither edge is a threefold level that lies clear of the other bands, so no split-off energy is given.", "Spins at the valence edge: the band's two branches lie within 1 meV of each other. Near Γ they have no splitting that is linear in k, or one with a coefficient under 0.05 eV Å. The fit gives about 0.047, which is too small to be resolved here.", "Spins at the conduction edge: the band's two branches lie within 1 meV of each other. Near Γ they have no splitting that is linear in k, or one with a coefficient under 0.05 eV Å.", "The remaining notes are on the crystal's structure and ground state.", "Its volume ends 6% smaller than in the measured structure from which it began. The calculation leaves out thermal and zero-point expansion."]}, "run_times": {"this_property": ["r²SCAN single point, 2 runs (60 atoms): 6 s (16 k-points) and 41 s (72 k-points) on 16 vCPUs.", "r²SCAN single point with band energies, 2 runs (60 atoms, 16 k-points): 11 s (bands at 10 k-points) and 55 s (bands at 52 k-points) on 16 vCPUs.", "r²SCAN+SOC single point with band energies (60 atoms, 16 k-points, with a search for the band edges over many further k-points): 2.7 min on 16 vCPUs (Intel Xeon).", "Together these used 74 vCPU-minutes."]}}